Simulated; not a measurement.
{"formula": "Ca4Al6O12Te", "space_group": "I-43m", "property": "infrared spectrum", "method": {"name": "r²SCAN, from the harmonic vibrations at Γ and the Born charges", "program": "dft", "known_error": "In our tests of r²SCAN on 200 measured infrared and Raman lines of 41 crystals, half of the frequencies were within 1.6% and nine in ten within 7%, soft ones worst, but no intensity was compared with a measurement."}, "notes": ["By symmetry, the optical modes are 3A1 + 5E, seen in Raman spectra alone; 10T2, seen in both Raman and infrared spectra; and 2A2 + 7T1, seen in neither.", "Only a few kinds of bond are examined in naming a mode's motion, so it may also stretch others.", "The lines are at their harmonic, transverse frequencies. Stability away from Γ wasn't calculated. Intensities are areas, averaged over directions and for a mole of the formula as it's written. A relative one has the largest as 100, and is null where symmetry forbids the line. Only the main shares of the kinetic energy are given.", "The values leave out spin–orbit coupling.", "The remaining notes are on the crystal's structure and ground state.", "The gap in r²SCAN is typically 20 to 30% too narrow, by our tests.", "With spin–orbit coupling a gap in r²SCAN is usually too narrow, so it needn't be nearer the real one than the gap without."], "structure": {"cell": {"a": 9.161}, "sites": [["Ca", "8c", 0.1968, 0.1968, 0.1968], ["Al", "12d", 0.25, 0.5, 0], ["O", "24g", 0.1504, 0.1504, 0.4371], ["Te", "2a", 0, 0, 0]], "relaxed_in": "r²SCAN", "starting_structure": "a calculated one from the Materials Project"}, "values": {"infrared_active_lines": 10, "strongest_line_cm-1": 844, "its_intensity_km_per_mol": 6357, "total_intensity_km_per_mol": 13725, "highest_polar_longitudinal_frequency_cm-1": 913, "lines": [{"frequency_cm-1": 48, "symmetry": "T1", "relative_intensity": null, "raman_active": false, "kinetic_energy": "O 50%, Ca 35%"}, {"frequency_cm-1": 73, "symmetry": "T2", "relative_intensity": 5, "raman_active": true, "kinetic_energy": "Te 46%, Ca 25%, O 25%"}, {"frequency_cm-1": 101, "symmetry": "T2", "relative_intensity": 3, "raman_active": true, "kinetic_energy": "O 54%, Te 27%"}, {"frequency_cm-1": 143, "symmetry": "A1", "relative_intensity": null, "raman_active": true, "kinetic_energy": "Ca 68%, O 32%"}, {"frequency_cm-1": 180, "symmetry": "T2", "relative_intensity": 3, "raman_active": true, "kinetic_energy": "Ca 84%"}, {"frequency_cm-1": 185, "symmetry": "A2", "relative_intensity": null, "raman_active": false, "kinetic_energy": "Al 74%, O 26%"}, {"frequency_cm-1": 189, "symmetry": "E", "relative_intensity": null, "raman_active": true, "kinetic_energy": "Ca 95%"}, {"frequency_cm-1": 195, "symmetry": "T1", "relative_intensity": null, "raman_active": false, "kinetic_energy": "O 61%, Ca 23%, Al 16%"}, {"frequency_cm-1": 234, "symmetry": "T2", "relative_intensity": 13, "raman_active": true, "kinetic_energy": "O 57%, Ca 34%"}, {"frequency_cm-1": 246, "symmetry": "A1", "relative_intensity": null, "raman_active": true, "kinetic_energy": "O 71%, Ca 29%"}, {"frequency_cm-1": 278, "symmetry": "E", "relative_intensity": null, "raman_active": true, "kinetic_energy": "O 85%"}, {"frequency_cm-1": 288, "symmetry": "T1", "relative_intensity": null, "raman_active": false, "kinetic_energy": "Al 39%, O 37%, Ca 24%"}, {"frequency_cm-1": 306, "symmetry": "T2", "relative_intensity": 0, "raman_active": true, "kinetic_energy": "O 73%"}, {"frequency_cm-1": 406, "symmetry": "T2", "relative_intensity": 50, "raman_active": true, "kinetic_energy": "O 55%, Al 42%"}, {"frequency_cm-1": 408, "symmetry": "T1", "relative_intensity": null, "raman_active": false, "kinetic_energy": "Al 41%, O 41%, Ca 17%"}, {"frequency_cm-1": 431, "symmetry": "T2", "relative_intensity": 0, "raman_active": true, "kinetic_energy": "O 64%, Al 26%"}, {"frequency_cm-1": 471, "symmetry": "E", "relative_intensity": null, "raman_active": true, "kinetic_energy": "O 66%, Al 30%"}, {"frequency_cm-1": 484, "symmetry": "A1", "relative_intensity": null, "raman_active": true, "kinetic_energy": "O 97%"}, {"frequency_cm-1": 536, "symmetry": "T1", "relative_intensity": null, "raman_active": false, "kinetic_energy": "O 58%, Al 42%"}, {"frequency_cm-1": 538, "symmetry": "E", "relative_intensity": null, "raman_active": true, "kinetic_energy": "O 56%, Al 43%"}, {"frequency_cm-1": 646, "symmetry": "T2", "relative_intensity": 25, "raman_active": true, "kinetic_energy": "Al 69%, O 31%", "motion": "stretches Al–O"}, {"frequency_cm-1": 693, "symmetry": "T2", "relative_intensity": 18, "raman_active": true, "kinetic_energy": "Al 67%, O 33%", "motion": "stretches Al–O"}, {"frequency_cm-1": 812, "symmetry": "A2", "relative_intensity": null, "raman_active": false, "kinetic_energy": "O 74%, Al 26%", "motion": "stretches Al–O"}, {"frequency_cm-1": 844, "symmetry": "T2", "relative_intensity": 100, "raman_active": true, "kinetic_energy": "O 74%, Al 26%", "motion": "stretches Al–O"}, {"frequency_cm-1": 869, "symmetry": "T1", "relative_intensity": null, "raman_active": false, "kinetic_energy": "O 74%, Al 26%", "motion": "stretches Al–O"}, {"frequency_cm-1": 890, "symmetry": "E", "relative_intensity": null, "raman_active": true, "kinetic_energy": "O 88%", "motion": "stretches Al–O"}, {"frequency_cm-1": 914, "symmetry": "T1", "relative_intensity": null, "raman_active": false, "kinetic_energy": "O 79%, Al 21%", "motion": "stretches Al–O"}]}, "ground_state": {"method": "r²SCAN", "program": "dft", "energy_above_hull_meV_per_atom": 0, "magnetic_order": "none"}, "notes_on_the_results": {"notes": ["The Born charges, as means over directions and each element's atoms, are 2.23 for Ca, 2.54 for Al, −1.87 for O and −1.71 for Te. A line's dipole needn't follow from the mean Born charges, since their principal values run from −2.28 to −1.38 for O. A flat surface's strongest phonon polariton, at which the permittivity is −1, lies at 894 cm⁻¹."]}, "run_times": {"this_property": ["r²SCAN DFPT Γ-point phonons, permittivity and Born charges with their ground state (23 atoms, 3×3×3 k-mesh, further k-points of its own for the field's response): 44 s on 16 vCPUs (AMD EPYC)."]}}